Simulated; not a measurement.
{"fragment": "CH3N(C)CH", "formula": "C3H4N", "face": "Ru(0001)", "about": "Part of a network of reactions for the thermal atomic layer deposition of Ru on itself. The slab was cut from the crystal at rev-vdW-DF2's lattice (a = 2.711, c = 4.276 Å), and is 6.4 Å thick, with its lowest 50% of atoms held. In rev-vdW-DF2's tests of this slab with Cl, CO and an adatom, a finer k-mesh than the energies' moved an energy of adsorption by up to 0.01 eV (0.5%), a wider cell (where the site was the same) by 0.01 eV (0.6%), and more held layers by 0.07 eV (3.3%), where the percentages are of those energies' mean size.", "method": "Plane-wave PAW DFT. rev-vdW-DF2 made the structures and vibrations, from starts that learned potentials proposed, and r²SCAN+rVV10, optB88-vdW and RPBE are single points on those structures. optB88-vdW is close kin to rev-vdW-DF2, so their agreement shows little, and RPBE has no dispersion, so it binds large fragments too weakly. A star marks what is adsorbed. Each fragment is alone in its cell on a clean face, where a film that grows is crowded and rough. Energies are electronic, with no zero-point energy unless they say so. The slab is Ru64, with its lowest 32 atoms held, in a cell of 1.02 nm² by 25 Å, with a dipole correction. Its k-mesh is 2×2 shifted for structures and 3×3 shifted for energies, which are extrapolated from a Gaussian smearing of 0.2 eV. Each energy had a search for lower electronic states. rev-vdW-DF2's also tested for a magnet, and the other methods have spin only where it found one. Free molecules and solids were relaxed in rev-vdW-DF2 too, in cells and meshes of their own, and each method has one cutoff for them and the slab. Atoms count as bonded within 1.22 times the sum of their covalent radii plus 0.1 Å, and hollows of different stacking aren't told apart. Wavenumbers are with the slab held still, so by the reduced mass the stretch of a bond to one of its atoms is too low, by up to about half where that atom is much the lighter.", "search": "The learned potential PET-MAD relaxed 112 starts, which were made by docking it at random sites. It then tried 64 changes to the lowest. Another learned potential relaxed 144 more starts. DFT relaxed 4 of the proposed structures.", "known_errors": ["Against 9 binding energies of H, O and small molecules on Ru, Rh and Ir, derived from measurements, the mean absolute error was 0.33 eV (29% of the mean size) in rev-vdW-DF2, 0.49 (43%) in r²SCAN+rVV10, 0.33 (29%) in optB88-vdW and 0.29 (25%) in RPBE. In rev-vdW-DF2, all of them were too strong. RPBE's error is mostly that of NH₃ and two alkanes, which it binds too weakly or not at all. In rev-vdW-DF2, 7 differences between them of over 0.2 eV (0.61 on average) were 25% off, and 100% had the right sign. So rev-vdW-DF2 missed our pass mark (0.2 eV and 25%, with differences under 50% off and 85% right in sign). Trends between faces are barely tested. No measured case had a halogen, a precursor or a large ligand, or was on Mo or a compound.", "A random 75 early fragments were searched again, about three times as hard and from another seed. In rev-vdW-DF2 that found a state over 0.1 eV lower (3% of a mean formation energy) in 6 of them, by at most 0.8 eV. The larger ones among them had had about 50 to 65 starts on PET-MAD, where later ones have 112."], "first_starts_that_became_something_else_on_PET-MAD": {"cyclo[CCHN(CH3)]*": 1, "CH3NC* + CH*": 1}, "formation_energy_eV": {"reaction": "3 CH4(g) + NH3(g) → CH3N(C)CH* + 5.5 H2(g)", "rev-vdW-DF2": 3.05, "r²SCAN+rVV10": 3.38, "optB88-vdW": 3.17, "RPBE": 4.61, "range": "1.56 eV, 44% of their mean size (0.33 eV without RPBE)", "signs": "agree"}, "in_rev-vdW-DF2": {"bonded": "C to 3 Ru; N to 1 Ru; C to 2 Ru", "bonds_to_the_slab_Å": {"C1–Ru(s)": [1.98, 2.01, 2.11], "N2–Ru(s)": [2.19], "C3–Ru(s)": [2.04, 2.25]}, "own_bonds_Å": {"C1–N2": 1.42, "N2–C3": 1.42, "C3–H4": 1.1, "N2–C5": 1.47, "C5–H6": 1.1, "C5–H7": 1.1, "C5–H8": 1.1}, "bader_charge_e": -0.65, "bader_charges_e": {"C1": -0.14, "N2": -1.05, "C3": 0.04, "H4": 0.05, "C5": 0.31, "H6": 0.04, "H7": 0.04, "H8": 0.06}, "work_function_eV": {"clean": 5.3, "with_it": 4.4}, "d_band_centre_of_the_bonded_atoms_when_clean_eV": -1.46, "largest_move_of_a_slab_atom_Å": 0.14, "wavenumbers_cm-1": "112 135 172 224 318 348 391 463 607 657 732 843 958 1088 1103 1167 1275 1388 1423 1432 2949 2953 3030 3053", "poses_and_their_eV_above_it_on_the_structures_mesh": [["C to 3 Ru; N to 1 Ru; C to 2 Ru", 0.0], ["C to 3 Ru; N to 1 Ru; C to 2 Ru", 0.12], ["C to 3 Ru; C to 1 Ru", 0.27]], "structure_Å": "C1 0.00 0.00 1.22; N2 -1.09 -0.29 2.09; C3 -2.34 0.23 1.69; H4 -3.12 -0.07 2.42; C5 -0.92 -1.15 3.27; H6 -0.78 -0.51 4.15; H7 -1.82 -1.77 3.39; H8 -0.04 -1.78 3.12; Ru(s) -1.44 -0.99 0.04; Ru(s) -0.01 1.58 0.04; Ru(s) 1.38 -0.94 0.11; Ru(s) -2.72 1.45 0.10"}, "run_times": ["a search for a fragment's poses with the learned potential PET-MAD (72 atoms): 305 s on 16 vCPUs (AMD EPYC).", "relaxations with a learned potential, and not DFT (72 atoms): 15 s on one shared H100.", "rev-vdW-DF2 relaxation of a slab, 5 runs (64 to 72 atoms): 29 to 526 s each on 16 vCPUs (AMD EPYC, Intel Xeon).", "rev-vdW-DF2 single point on a slab, with a search for lower electronic states, 3 runs (64 to 72 atoms): 18 to 325 s each on 16 vCPUs (AMD EPYC).", "r²SCAN+rVV10 single point on a slab, with a search for lower electronic states, 2 runs (64 to 72 atoms): 115 to 196 s each on 16 vCPUs (AMD EPYC, Intel Xeon).", "optB88-vdW single point on a slab, with a search for lower electronic states, 2 runs (64 to 72 atoms): 35 to 44 s each on 16 vCPUs (AMD EPYC).", "RPBE single point on a slab, with a search for lower electronic states, 2 runs (64 to 72 atoms): 31 to 39 s each on 16 vCPUs (AMD EPYC).", "rev-vdW-DF2 force constants of an adsorbate by finite differences in the DFT code, 2 runs (72 atoms): 347 to 1,825 s each on 16 vCPUs (AMD EPYC, Intel Xeon)."]}